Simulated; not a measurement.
{"formula": "K2ReF6", "space_group": "P-3m1", "property": "phonon spectrum", "method": {"name": "harmonic phonons by finite displacements in r²SCAN", "program": "Our DFT code for the forces and phonopy 4.13 for the interpolation, with our own scripts for the force constants and sums", "known_error": "In our tests of r²SCAN on magnetic insulators, mostly with a U, the highest optical frequency at Γ, without any longitudinal shift, was typically 1% from the measured one and at worst 35% (17 crystals), and the entropy, which lacks the spins' part, up to 22% too low (4)."}, "notes": ["The force constants are from frozen waves at 6 distinct wavevectors, on a superlattice that is at least 9 Å across.", "Its magnetic state has less symmetry than its space group, as has any distortion that comes with it, which can split modes, and where it makes two kinds of one named point, the softer is listed.", "The LO–TO splitting is from Born charges and ε∞ found by perturbation theory in our DFT code with PBEsol+U, on the crystal as relaxed in PBEsol+U, with a U of 2.5 eV on Re, so the longitudinal modes and the highest frequency are less sure than the rest.", "The sums over the modes are given whether or not the crystal survives to each temperature, and leave out anharmonicity, thermal expansion and the spins' part.", "An instability between the calculated wavevectors could be missed, as could a weak one to a uniform strain.", "The Debye temperature is that of a Debye spectrum with the same mean frequency, and can lie far from the usual one, which rests on the sound waves.", "The dispersion's lines are in the reciprocal axes of the conventional cell, and run from Γ up to the wave that doubles the primitive cell. A point with * is interpolated, which is least sure for the lowest branches, and can make a real mode imaginary. At ζ = 0 the longitudinal modes have their shift for that direction. On a superlattice under 10 Å across, a low mode with * can be off by half or more, as one was in our test of HfVGe. The moments make some equivalent directions unlike. Each line is only one of those, and its indices don't say which.", "The values leave out spin–orbit coupling.", "The remaining notes are on the crystal's structure and ground state.", "With spin–orbit coupling a gap in r²SCAN is usually too narrow, so it needn't be nearer the real one than the gap without.", "The magnetic orders were compared without spin–orbit coupling, which is strong on Re, and can change which is lowest.", "r²SCAN can choose the wrong magnetic order, or give one to a crystal that really has none."], "caution": "Some of these results are doubtful; see the notes after them.", "structure": {"cell": {"a": 5.851, "c": 4.523}, "sites": [["K", "2d", "1/3", "2/3", 0.2909], ["Re", "1a", 0, 0, 0], ["F", "6i", 0.164, 0.836, 0.7699]], "relaxed_in": "r²SCAN", "starting_structure": "a measured one from the Crystallography Open Database"}, "values": {"has_imaginary_modes": null, "highest_frequency_cm-1": 617, "optical_frequencies_at_gamma_cm-1": [12, 92, 92, 106, 111, 111, 111, 121, 121, 204, 205, 205, 206, 206, 221, 231, 248, 248, 528, 530, 530, 535, 535, 617], "frequencies_at_zone_boundary_cm-1": {"M": [42, 47, 60, 83, 91, 93, 100, 103, 111, 123, 129, 145, 185, 191, 194, 208, 218, 226, 233, 253, 264, 502, 534, 534, 554, 597, 614], "A": [55, 55, 75, 78, 78, 79, 103, 103, 114, 114, 120, 131, 173, 173, 210, 213, 222, 222, 247, 256, 257, 522, 522, 538, 538, 580, 617], "L": [59, 65, 75, 75, 96, 103, 104, 107, 108, 118, 136, 140, 160, 172, 174, 208, 222, 232, 235, 258, 277, 521, 528, 539, 555, 559, 612]}, "dispersion_cm-1": {"(ζ, 0, 0)": {"ζ = 0": [0, 0, 0, 12, 92, 92, 106, 111, 111, 121, 121, 159, 204, 205, 206, 206, 206, 221, 231, 248, 262, 528, 530, 535, 535, 596, 617], "ζ = 1/4*": [28, 32, 44, 58, 93, 95, 102, 107, 113, 115, 127, 153, 193, 198, 200, 206, 213, 228, 230, 251, 263, 512, 530, 537, 547, 597, 616], "ζ = 1/2": [42, 47, 60, 83, 91, 93, 100, 103, 111, 123, 129, 145, 185, 191, 194, 208, 218, 226, 233, 253, 264, 502, 534, 534, 554, 597, 614]}, "(ζ, ζ, 0)": {"ζ = 0": [0, 0, 0, 12, 92, 92, 106, 111, 111, 121, 121, 159, 204, 205, 206, 206, 206, 221, 231, 248, 262, 528, 530, 535, 535, 596, 617], "ζ = 1/3*": [42, 68, 68, 69, 88, 94, 94, 114, 114, 121, 121, 150, 191, 194, 194, 203, 203, 225, 238, 261, 261, 499, 532, 532, 580, 580, 613], "ζ = 1/2": [42, 47, 60, 83, 91, 93, 100, 103, 111, 123, 129, 145, 185, 191, 194, 208, 218, 226, 233, 253, 264, 502, 534, 534, 554, 597, 614]}, "(0, 0, ζ)": {"ζ = 0": [0, 0, 0, 12, 92, 92, 111, 111, 111, 121, 121, 137, 205, 205, 206, 206, 221, 231, 233, 248, 248, 530, 530, 535, 535, 588, 617], "ζ = 1/4*": [34, 34, 53, 54, 86, 86, 108, 108, 115, 118, 118, 136, 186, 186, 216, 217, 217, 218, 244, 253, 253, 525, 525, 537, 537, 584, 617], "ζ = 1/2": [55, 55, 75, 78, 78, 79, 103, 103, 114, 114, 120, 131, 173, 173, 210, 213, 222, 222, 247, 256, 257, 522, 522, 538, 538, 580, 617]}}, "density_of_states": {"bin_width_cm-1": 40, "percent_of_modes": [2, 12, 21, 9, 10, 15, 8, 0, 0, 0, 0, 0, 2, 13, 4, 4]}, "mean_frequency_cm-1": 238, "mean_frequency_by_element_cm-1": {"K": 115, "Re": 176, "F": 289}, "debye_temperature_of_the_mean_frequency_K": 456, "widest_gap_cm-1": 222, "branch_groups": [{"branches": 21, "range_cm-1": [0, 277], "kinetic_energy_percent": {"F": 60, "K": 29, "Re": 12}}, {"branches": 5, "range_cm-1": [499, 597], "kinetic_energy_percent": {"F": 89, "Re": 11}}, {"branches": 1, "range_cm-1": [611, 617], "kinetic_energy_percent": {"F": 100}}], "zero_point_energy_meV_per_atom": 44.2, "vibrational_free_energy_meV_per_atom": {"50 K": 44, "100 K": 40, "200 K": 22, "298 K": -5, "600 K": -128, "1000 K": -348}, "vibrational_entropy_J_per_K_mol_atoms": {"50 K": 3.8, "100 K": 10.9, "200 K": 22.3, "298 K": 30.5, "600 K": 46.5, "1000 K": 58.9}, "isochoric_heat_capacity_J_per_K_mol_atoms": {"50 K": 7.0, "100 K": 13.5, "200 K": 19.1, "298 K": 21.6, "600 K": 24.0, "1000 K": 24.6}, "isochoric_specific_heat_at_298_K_J_per_g_K": 0.514, "mean_on_site_force_constant_N_per_m": {"K": 32, "Re": 704, "F": 132}, "rms_displacement_along_one_axis_at_298_K_Å": null, "rms_displacement_along_one_axis_at_0_K_Å": null, "rms_displacement_by_axis_at_298_K_Å": null}, "measured": ["The measured highest Raman-active phonon that isn't an LO mode is 624 cm⁻¹, at room temperature, by Raman spectroscopy, on a single crystal (Louis-Jean et al., Acta Crystallographica Section E: Crystallographic Communications, 2018).", "A measured frequency includes anharmonicity, which a harmonic one leaves out, and a mode that the measurement doesn't see can lie higher.", "Measured: highest zone-centre phonon 624 cm⁻¹ (295 K, Raman spectroscopy)."], "ground_state": {"method": "r²SCAN", "program": "our DFT code", "energy_above_hull_meV_per_atom": 0, "magnetic_order": "antiferromagnetic"}, "notes_on_the_results": {"notes": ["The mode of 12 cm⁻¹ at Γ is within the calculation's noise of zero, and so might be imaginary.", "The optical frequencies at Γ are without the shift of the longitudinal modes, which takes none above the highest.", "The zone's boundary is listed only where a wave doubles the cell. The softest mode there has 62% of its kinetic energy on Re and 36% on F, and moves the atoms mostly along c.", "A mode at Γ or on the zone's boundary is too soft, beside the calculation's noise, to be sure of its frequency or that it's real, so the displacements are unsettled and may be far off, and the sums at 50 to 200 K are less sure than the rest.", "The forces are those of its calculated antiferromagnetic order at 0 K.", "The remaining notes are on the crystal's structure and ground state.", "Only estimates put some other structures of this formula higher, so one may still be lower. They rest partly on stored DFT results in our DFT code's r²SCAN+rVV10 and VASP's r²SCAN, shifted by a fit to the scale of our DFT code's r²SCAN, and partly on a structure that a learned potential relaxed, and DFT didn't.", "Without a U, the gap in r²SCAN of a compound with moments on an open d shell can be several times too narrow."]}, "run_times": {"this_property": ["Our DFT code, r²SCAN single point, 78 runs (spin-polarised): from 14 s (18 atoms, 64 k-points) to 53 s (36 atoms, 32 k-points) on 16 vCPUs (AMD EPYC), summing to 33 min.", "Our DFT code, PBEsol+U single point (18 atoms, 36 k-points, spin-polarised): 11 s on 4 vCPUs (AMD EPYC).", "Our DFT code, PBEsol+U single point (18 atoms, 160 k-points, spin-polarised): 10 s on 16 vCPUs (AMD EPYC).", "Our DFT code, PBEsol+U relaxation (18 atoms, 36 k-points, spin-polarised, 5 steps): 8 s on 16 vCPUs (AMD EPYC).", "Our DFT code, PBEsol+U single point with band energies, 2 runs (18 atoms, 160 k-points, spin-polarised): 17 s (bands at 84 k-points) and 17 s (bands at 53 k-points) on 16 vCPUs (AMD EPYC).", "Our DFT code, PBEsol+U DFPT permittivity and Born charges with their ground state (18 atoms, 36 k-points, spin-polarised): 1.9 min on 16 vCPUs (AMD EPYC).", "phonopy, phonon spectrum and thermal properties from given force constants (9 atoms): 3 s on 4 vCPUs (AMD EPYC).", "phonopy, phonon density of states from given force constants (9 atoms): 2 s on 4 vCPUs (AMD EPYC).", "phonopy, phonon dispersion from given force constants (9 atoms): 2 s on 4 vCPUs (AMD EPYC).", "Together these used 9.6 vCPU-hours."]}}